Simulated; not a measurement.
{"formula": "K2Sn2S5", "space_group": "C2/c", "property": "cell", "units": {"volume": "Å³ per atom", "a": "Å", "b": "Å", "c": "Å", "β": "degrees"}, "notes": ["A calculated cell leaves out zero-point and thermal expansion, unless its method names them.", "The starting structure is a calculated one from the Materials Project, with 18 atoms in the primitive cell.", "A method without structure_from relaxed the crystal itself. Its time sums all of its runs on this crystal, with any search of magnetic orders. A method with structure_from starts from that ground state, whose runs its time leaves out, and so does one with relaxed_again_from, which then relaxes the crystal by its own method. Runs on elements and free atoms, which many crystals share, are mostly left out too. Machines differ, so like runs' times can differ severalfold. K-points are counted before symmetry."], "calculated": {"the local density approximation": [{"method": "LDA", "program": "our DFT code", "values": {"volume": 24.84, "a": 10.909, "b": 7.566, "c": 11.371, "β": 107.67}, "vCPU_hours": 0.1, "longest_run": "Our DFT code, LDA single point (18 atoms, 24 k-points, spin-polarised): 13 s on 4 vCPUs (AMD EPYC)"}], "GGAs": [{"method": "AM05", "program": "VASP 6.6.1", "values": {"volume": 27.07, "a": 11.118, "b": 7.953, "c": 11.595, "β": 108.11}}, {"method": "BLYP", "program": "our DFT code", "values": {"volume": 29.99, "a": 11.586, "b": 8.23, "c": 11.902, "β": 107.94}, "vCPU_hours": 0.098, "longest_run": "Our DFT code, BLYP relaxation (18 atoms, 24 k-points, 7 steps): 17 s on 4 vCPUs (AMD EPYC)"}, {"method": "PBE", "program": "VASP 6.6.1", "values": {"volume": 27.92, "a": 11.261, "b": 8.012, "c": 11.719, "β": 108.1}}, {"method": "PBE", "program": "our DFT code", "values": {"volume": 27.92, "a": 11.248, "b": 8.019, "c": 11.723, "β": 108.08}, "vCPU_hours": 0.1, "longest_run": "Our DFT code, PBE relaxation (18 atoms, 24 k-points, 8 steps): 15 s on 4 vCPUs (AMD EPYC)"}, {"method": "PBEsol", "program": "our DFT code", "values": {"volume": 26.21, "a": 11.041, "b": 7.8, "c": 11.514, "β": 107.89}, "vCPU_hours": 0.084, "longest_run": "Our DFT code, PBEsol relaxation (18 atoms, 24 k-points, 6 steps): 13 s on 4 vCPUs (AMD EPYC)"}, {"method": "PBEsol", "program": "VASP 6.6.1", "values": {"volume": 26.2, "a": 11.046, "b": 7.788, "c": 11.521, "β": 107.91}}, {"method": "revPBE", "program": "our DFT code", "values": {"volume": 29.48, "a": 11.355, "b": 8.292, "c": 11.864, "β": 108.18}, "vCPU_hours": 0.081, "longest_run": "Our DFT code, revPBE relaxation (18 atoms, 24 k-points, 7 steps): 15 s on 4 vCPUs (AMD EPYC)"}, {"method": "RPBE", "program": "our DFT code", "values": {"volume": 29.84, "a": 11.394, "b": 8.334, "c": 11.911, "β": 108.23}, "vCPU_hours": 0.11, "longest_run": "Our DFT code, RPBE relaxation (18 atoms, 24 k-points, 7 steps): 15 s on 4 vCPUs (AMD EPYC)"}], "GGAs with dispersion forces": [{"method": "BEEF-vdW", "program": "VASP 6.6.1", "values": {"volume": 28.07, "a": 11.295, "b": 7.962, "c": 11.84, "β": 108.33}}, {"method": "optB86b-vdW", "program": "VASP 6.6.1", "values": {"volume": 26.29, "a": 11.079, "b": 7.714, "c": 11.642, "β": 108}}, {"method": "optB88-vdW", "program": "VASP 6.6.1", "values": {"volume": 26.64, "a": 11.153, "b": 7.724, "c": 11.704, "β": 107.95}}, {"method": "PBE+D3", "program": "our DFT code", "values": {"volume": 26.1, "a": 11.04, "b": 7.71, "c": 11.598, "β": 107.85}, "vCPU_hours": 0.1, "longest_run": "Our DFT code, PBE+D3 relaxation (18 atoms, 24 k-points, 7 steps): 15 s on 4 vCPUs (AMD EPYC)"}, {"method": "rev-vdW-DF2", "program": "VASP 6.6.1", "values": {"volume": 26.43, "a": 11.103, "b": 7.728, "c": 11.655, "β": 107.96}}, {"method": "revPBE+D3", "program": "our DFT code", "values": {"volume": 25.83, "a": 10.947, "b": 7.68, "c": 11.614, "β": 107.77}, "vCPU_hours": 0.18, "longest_run": "Our DFT code, revPBE+D3 single point with band energies (18 atoms, 24 k-points, bands at 51 k-points): 27 s on 16 vCPUs (Intel Xeon)"}, {"method": "rVV10", "program": "VASP 6.6.1", "values": {"volume": 26.9, "a": 11.228, "b": 7.724, "c": 11.728, "β": 107.77}}, {"method": "vdW-DF-cx", "program": "VASP 6.6.1", "values": {"volume": 26.22, "a": 11.04, "b": 7.752, "c": 11.597, "β": 108.02}}, {"method": "vdW-DF2", "program": "VASP 6.6.1", "values": {"volume": 28.9, "a": 11.545, "b": 7.895, "c": 11.99, "β": 107.83}}, {"method": "vdW-DF3-opt2", "program": "VASP 6.6.1", "values": {"volume": 26.15, "a": 11.07, "b": 7.689, "c": 11.623, "β": 107.92}}], "meta-GGAs": [{"method": "LAK", "program": "VASP 6.6.1", "values": {"volume": 27.15, "a": 11.27, "b": 7.75, "c": 11.781, "β": 108.22}}, {"method": "MS2", "program": "VASP 6.6.1", "values": {"volume": 27.09, "a": 11.172, "b": 7.843, "c": 11.72, "β": 108.29}}, {"method": "r²SCAN", "program": "our DFT code", "values": {"volume": 26.86, "a": 11.13, "b": 7.835, "c": 11.678, "β": 108.29}, "vCPU_hours": 0.25, "longest_run": "Our DFT code, r²SCAN single point with band energies (18 atoms, 24 k-points, bands at 18 k-points): 20 s on 16 vCPUs (Intel Xeon)"}, {"method": "r²SCAN", "program": "VASP 6.6.1", "values": {"volume": 26.83, "a": 11.127, "b": 7.825, "c": 11.686, "β": 108.28}}, {"method": "r²SCAN", "program": "ABINIT 10.8.3", "values": {"volume": 26.94, "a": 11.137, "b": 7.843, "c": 11.696, "β": 108.3}}, {"method": "r²SCAN+D3", "program": "our DFT code", "values": {"volume": 26.06, "a": 11.044, "b": 7.698, "c": 11.617, "β": 108.18}, "vCPU_hours": 0.23, "longest_run": "Our DFT code, r²SCAN+D3 relaxation (18 atoms, 24 k-points, 6 steps): 20 s on 16 vCPUs (Intel Xeon)"}, {"method": "r²SCAN+D4", "program": "our DFT code", "values": {"volume": 26.34, "a": 11.075, "b": 7.744, "c": 11.639, "β": 108.22}, "vCPU_hours": 0.24, "longest_run": "Our DFT code, r²SCAN+D4 relaxation (18 atoms, 24 k-points, 6 steps): 30 s on 16 vCPUs (Intel Xeon)"}, {"method": "r²SCAN+rVV10", "program": "our DFT code", "values": {"volume": 26.1, "a": 11.04, "b": 7.705, "c": 11.628, "β": 108.19}, "vCPU_hours": 0.24, "longest_run": "Our DFT code, r²SCAN+rVV10 single point with band energies (18 atoms, 24 k-points, bands at 18 k-points): 21 s on 16 vCPUs (Intel Xeon)"}, {"method": "SCAN", "program": "VASP 6.6.1", "values": {"volume": 26.61, "a": 11.095, "b": 7.811, "c": 11.641, "β": 108.25}}], "hybrid functionals": [{"method": "B3LYP", "program": "our DFT code", "values": {"volume": 28.78, "a": 11.456, "b": 8.109, "c": 11.741, "β": 108.18}, "vCPU_hours": 0.73, "longest_run": "Our DFT code, B3LYP relaxation (18 atoms, 15 k-points, 7 steps): 53 s on 16 vCPUs (AMD EPYC)"}, {"method": "HSE06", "program": "our DFT code", "values": {"volume": 27.21, "a": 11.177, "b": 7.953, "c": 11.608, "β": 108.32}, "vCPU_hours": 0.7, "longest_run": "Our DFT code, HSE06 relaxation (18 atoms, 15 k-points, 7 steps): 39 s on 16 vCPUs (AMD EPYC)"}, {"method": "HSE06", "program": "VASP 6.6.1", "values": {"volume": 26.88, "a": 11.174, "b": 7.889, "c": 11.567, "β": 108.35}}, {"method": "HSE06+D3", "program": "our DFT code", "values": {"volume": 25.13, "a": 10.96, "b": 7.572, "c": 11.468, "β": 108.11}, "vCPU_hours": 0.63, "longest_run": "Our DFT code, HSE06+D3 relaxation (18 atoms, 15 k-points, 6 steps): 58 s on 16 vCPUs (Intel Xeon)"}, {"method": "HSEsol", "program": "our DFT code", "values": {"volume": 26.05, "a": 11.02, "b": 7.787, "c": 11.503, "β": 108.19}, "vCPU_hours": 2.0, "longest_run": "Our DFT code, HSEsol relaxation (18 atoms, 15 k-points, 5 steps): 5.4 min on 16 vCPUs (AMD EPYC)"}, {"method": "PBE0", "program": "our DFT code", "values": {"volume": 27.15, "a": 11.172, "b": 7.948, "c": 11.598, "β": 108.37}, "vCPU_hours": 0.71, "longest_run": "Our DFT code, PBE0 relaxation (18 atoms, 15 k-points, 7 steps): 58 s on 16 vCPUs (AMD EPYC)"}, {"method": "r²SCAN0", "program": "our DFT code", "values": {"volume": 26.55, "a": 11.106, "b": 7.834, "c": 11.58, "β": 108.45}, "vCPU_hours": 1.0, "longest_run": "Our DFT code, r²SCAN0 relaxation (18 atoms, 15 k-points, 7 steps): 2.4 min on 16 vCPUs (Intel Xeon)"}, {"method": "r²SCANh", "program": "our DFT code", "values": {"volume": 26.73, "a": 11.125, "b": 7.833, "c": 11.635, "β": 108.36}, "vCPU_hours": 0.68, "longest_run": "Our DFT code, r²SCANh relaxation (18 atoms, 15 k-points, 6 steps): 79 s on 16 vCPUs (Intel Xeon)"}]}, "without_a_value": [{"methods": ["revTPSS in VASP"], "why": "Our set-up doesn't run it."}, {"methods": ["r²SCAN-L in VASP"], "why": "Our set-up doesn't run it."}, {"methods": ["OFR2 in VASP"], "why": "Our set-up doesn't run it."}]}